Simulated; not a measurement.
{"molecule": "ZrH2F2", "what": "How difluorodihydridozirconium ionises, takes up an electron and breaks into ions, in the gas", "formula": "H2F2Zr", "about": "Each species is calculated as one molecule in vacuum, in its lowest form found. Molecules are chosen to fill series, and some have never been made.", "series": ["The ions of MH2F2, in the gas", "The ions of ZrF2X2, in the gas", "The ions of ZrHₙF2, in the gas", "The ions of ZrH₄₋ₙFₙ, in the gas", "The ions of ZrH2Fₙ, in the gas", "Ions by the loss of H from MH2F2, in the gas", "Ions by the loss of X from ZrF2X2, in the gas", "Ions by the loss of H from ZrH₄₋ₙFₙ, in the gas", "Ions by the loss of H from ZrH2Fₙ, in the gas", "Ions by the loss of F from MH2F2, in the gas", "Ions by the loss of F from ZrF2X2, in the gas", "Ions by the loss of F from ZrHₙF2, in the gas", "Ions by the loss of F from ZrH₄₋ₙFₙ, in the gas"], "method": {"program": "PySCF 2.15.1, with density fitting. Our own code converges most of its orbitals, by direct minimisation, moves the atoms, and does some of its sums in a faster order.", "structures": "Relaxed in ωB97X-D3(BJ) and def2-TZVP (def2-SVP on C and H past 12 atoms), with core potentials beyond Kr, and with diffuse s and p functions for an anion. Differences of its forces gave the harmonic vibrations. Hirshfeld's charges and spins rest on spherical, spin-restricted Hartree–Fock atoms in their ground configurations, with fractional fillings.", "search": "A neutral's shapes, conformers and spins were searched with the learned potential OrbMol-v2, and then with DFT. Each ion was relaxed in its likely spins, first in def2-SVP, from the neutral's structure, from forms that the potential proposed and, with up to 8 atoms, from stretched and bent ones. It's the lowest form that any start reached, even if its bonds changed. Other isomers weren't searched for, and may lie lower.", "energies": "Differences of single points on those structures, with all electrons and scalar relativity (X2C), in x2c-TZVPPall with diffuse s, p and d functions (on H, x2c-TZVPall with a diffuse s). Each electronic state is the lowest found in ωB97X-D3(BJ), and the other methods start from it. Open shells are unrestricted, and so is a singlet where that was found to lower it. The main method is ωB97M-V, whose VV10 term is added after convergence, and B2GP-PLYP is a double hybrid. Each species has the spin that is lowest in ωB97M-V, unless all three other functionals put another lower. PBE0, and r²SCAN more so, tend to spread a hole or an extra electron too widely, which makes such ions too stable. An anion counts only if it holds its electron, in ωB97M-V and at its own structure, since the energy of one that doesn't depends on the basis.", "CCSD(T)": "On BHandHLYP's determinant of the same state, in x2c-QZVPPall with diffuse s to f functions (on H, x2c-TZVPPall with diffuse s and p). The empty orbitals are cut to the natural ones with fillings over about 10⁻⁴, and MP2 adds the rest. The valence is correlated, with the outer core of groups 1 to 12 and the filled d shell of groups 13 and 14. It isn't extrapolated to a complete basis.", "shared_terms": "Every method's value includes the same spin–orbit shift, from two-component X2C with Boettger's screening, in a split-valence basis, with 30% exact and 70% non-collinear Slater exchange, whose spin part is scaled where a transition metal's spin would otherwise change. In tests that scaling itself lowered a state by up to 0.14 eV (2% of an ionisation energy), and which states had it isn't recorded. The shift can also miss much of a degenerate level's lowering, which matters most in small radicals of heavy metals. Adiabatic values and thresholds are for 0 K, with the same unscaled zero-point energies. Vertical ones have none. An affinity is positive where the anion lies below the neutral."}, "checks_against_measurements": ["On 24 measured vertical ionisation energies of transition metals' compounds (d⁰ and d¹⁰ halides and oxides, metallocenes and two carbonyls), ωB97M-V is off by a mean of 0.22 eV (2.3%), which passes the limit of 5% that was set beforehand, as do its trends. It had no case like this one, so this counts as unchecked.", "On 23 measured adiabatic ionisation energies of transition metals' compounds (small oxides, carbonyls, Cp compounds and three monofluorides), ωB97M-V is off by a mean of 0.22 eV (2.9%), which passes the limit of 5% that was set beforehand, as do its trends. It had no case like this one, so this counts as unchecked.", "On 36 measured adiabatic electron affinities of transition metals' compounds (mostly oxides and carbonyls, with only two halides), ωB97M-V is off by a mean of 0.20 eV (9.8%), which passes the limit of 12% that was set beforehand, as do its trends. It had no case like this one, so this counts as unchecked.", "On 14 measured vertical detachment energies (two thirds of them of metal halides' closed-shell anions), ωB97M-V is off by a mean of 0.13 eV (2.7%), but that is too few to judge. It gave no value for 1 more. Its mean signed error is -2.0%, and its largest is 0.22 eV. Its differences between related molecules are 17% off, and 5 of the 5 that are clearly not zero have the right sign. The other methods' mean errors are PBE0-D3(BJ) 11.1% on 14, r²SCAN-D4 15.0% on 14, B2GP-PLYP-D3(BJ) 5.4% on 14, CCSD(T) 1.2% on 14.", "On 16 measured thresholds of dissociative ionisation (of halomethanes, three hydrides and three carbonyls), ωB97M-V is off by a mean of 0.25 eV (2.1%), which passes the limit of 3% that was set beforehand, as do its trends. It had no case like this one, so this counts as unchecked.", "Vertical affinities and the other thresholds have no check of their own."], "check_of_the_search": "120 of these molecules, of up to 25 atoms, were drawn at random and calculated again from other starts, with twice the search. Of 63 main-group ones, 59 kept their ionisation energies and adiabatic affinity within 0.05 eV (about 0.5% of an ionisation energy), and in 1 a value changed by over 0.2 eV or only one search found the ion. Of 57 with a transition metal, 54 kept their ionisation energies and adiabatic affinity within 0.05 eV (about 0.5% of an ionisation energy), and in none a value changed by over 0.2 eV or only one search found the ion.", "check_in_a_second_code": "Psi4 1.11 repeated ωB97M-V's single points for 56 small molecules drawn at random, from its own first guess and with no search for the electronic state. Of 99 adiabatic ionisation energies and affinities, 88 agree within 0.02 eV (about 0.2% of an ionisation energy, or 1% of an affinity), and 9 differ by over 0.1 eV. In 8 of those Psi4's total energies are the higher, as they would be if it stopped in a higher state. The median difference is 0.3 meV. ", "doubts": ["Some of these results are doubtful; see the notes after them."], "ionisation": {"vertical_ionisation_energy": {"eV": {"ωB97M-V": 11.39, "PBE0-D3(BJ)": 11.13, "r²SCAN-D4": 10.95, "B2GP-PLYP-D3(BJ)": 11.27, "CCSD(T)": 11.35}, "agreement": "They agree on its sign, and span 0.44 eV (4% of ωB97M-V's).", "of_which_eV": {"spin–orbit": 0.0}}, "adiabatic_ionisation_energy": {"the_ion_is": "rearranged", "eV": {"ωB97M-V": 8.62, "PBE0-D3(BJ)": 8.56, "r²SCAN-D4": 8.54, "B2GP-PLYP-D3(BJ)": 8.6, "CCSD(T)": 8.7}, "agreement": "They agree on its sign, and span 0.16 eV (2% of ωB97M-V's).", "of_which_eV": {"zero-point": 0.07, "spin–orbit": 0.0}}, "the_ion's_relaxation_from_the_neutral's_structure_in_ωB97M-V_eV": -2.83, "the_orbital_that_is_emptied_in_ωB97M-V": {"percent_on": {"H 1s": 64, "Zr 4d": 28, "beyond the free atoms' filled and partly filled shells": 4}, "rms_radius_Å": 1.7, "without_that_electron_it_is_a": "doublet"}, "notes": ["ZrH2F2⁺ has 1 new H–H contact at a bonding distance (0.78 Å).", "A spectrum is unlikely to show the adiabatic value, since that form is so unlike the neutral, and a barrier may lie between them.", "In the search's def2-SVP, the lowest form with the neutral's bonds is a doublet 2.1 eV higher, which may not be a minimum."]}, "attachment": {"vertical_electron_affinity": {"eV": {"ωB97M-V": 0.46, "PBE0-D3(BJ)": 0.51, "r²SCAN-D4": 0.51, "B2GP-PLYP-D3(BJ)": 0.38, "CCSD(T)": 0.44}, "agreement": "They agree on its sign, and span 0.13 eV (28% of ωB97M-V's).", "of_which_eV": {"spin–orbit": 0.0}}, "adiabatic_electron_affinity": {"eV": {"ωB97M-V": 0.81, "PBE0-D3(BJ)": 0.8, "r²SCAN-D4": 0.8, "B2GP-PLYP-D3(BJ)": 0.73, "CCSD(T)": 0.77}, "agreement": "They agree on its sign, and span 0.08 eV (10% of ωB97M-V's).", "of_which_eV": {"zero-point": 0.08, "spin–orbit": 0.0}}, "anion's_vertical_detachment_energy": {"eV": {"ωB97M-V": 1.17, "PBE0-D3(BJ)": 1.17, "r²SCAN-D4": 1.14, "B2GP-PLYP-D3(BJ)": 1.08, "CCSD(T)": 1.12}, "agreement": "They agree on its sign, and span 0.09 eV (8% of ωB97M-V's).", "of_which_eV": {"spin–orbit": 0.0}}, "the_ion's_relaxation_from_the_neutral's_structure_in_ωB97M-V_eV": -0.26, "the_extra_electron's_orbital_in_the_relaxed_anion_in_ωB97M-V": {"percent_on": {"Zr 4d": 85, "Zr 5s": 5, "beyond the free atoms' filled and partly filled shells": 6}, "rms_radius_Å": 1.6, "without_that_electron_it_is_a": "singlet"}}, "breaking": {"a_threshold_is": "The least energy that an electron has to bring, for two parts at rest in their lowest forms. An ion can appear later than that, since no barrier or rate of breaking is calculated, and attachment happens only at the molecule's resonances, which aren't calculated either. A negative threshold means that the step gives out energy. To break a bond into neutrals or an ion pair, an electron usually has to excite the molecule first, which can take several eV more than the energy given. Only the breaks that are listed were calculated, and another, such as one within a ligand or the loss of H2 or HX, may need less.", "breaks": [{"parts": [{"species": "ZrHF2", "name": "difluorohydridozirconium", "spins": {"ZrHF2": "doublet", "ZrHF2⁺": "singlet", "ZrHF2⁻": "singlet"}, "in_ωB97M-V_eV": {"adiabatic ionisation energy": 7.69, "adiabatic electron affinity": 0.82}}, {"species": "H", "name": "hydrogen atom", "spins": {"H": "doublet", "H⁺": "singlet", "H⁻": "singlet"}, "in_ωB97M-V_eV": {"adiabatic ionisation energy": 13.45, "adiabatic electron affinity": 0.76}}], "thresholds": [{"bond dissociation energy at 0 K": "ZrH2F2 → ZrHF2 + H", "eV": {"ωB97M-V": 3.15, "PBE0-D3(BJ)": 3.01, "r²SCAN-D4": 3.06, "B2GP-PLYP-D3(BJ)": 3.06, "CCSD(T)": 3.15}, "agreement": "They agree on its sign, and span 0.14 eV (4% of ωB97M-V's).", "of_which_eV": {"zero-point": -0.21, "spin–orbit": 0.0}}, {"dissociative ionisation": "e⁻ + ZrH2F2 → ZrHF2⁺ + H + 2 e⁻", "eV": {"ωB97M-V": 10.84, "PBE0-D3(BJ)": 10.73, "r²SCAN-D4": 10.73, "B2GP-PLYP-D3(BJ)": 10.79, "CCSD(T)": 10.87}, "agreement": "They agree on its sign, and span 0.14 eV (1% of ωB97M-V's).", "of_which_eV": {"zero-point": -0.15, "spin–orbit": 0.0}, "dissociation_energy_of_ZrH2F2⁺_into_these_in_ωB97M-V_eV": 2.22}, {"dissociative ionisation": "e⁻ + ZrH2F2 → ZrHF2 + H⁺ + 2 e⁻", "eV": {"ωB97M-V": 16.6, "PBE0-D3(BJ)": 16.65, "r²SCAN-D4": 16.67, "B2GP-PLYP-D3(BJ)": 16.63, "CCSD(T)": 16.75}, "agreement": "They agree on its sign, and span 0.15 eV (1% of ωB97M-V's).", "of_which_eV": {"zero-point": -0.21, "spin–orbit": 0.0}, "dissociation_energy_of_ZrH2F2⁺_into_these_in_ωB97M-V_eV": 7.98}, {"dissociative attachment": "e⁻ + ZrH2F2 → ZrHF2⁻ + H", "eV": {"ωB97M-V": 2.33, "PBE0-D3(BJ)": 2.21, "r²SCAN-D4": 2.2, "B2GP-PLYP-D3(BJ)": 2.25, "CCSD(T)": 2.22}, "agreement": "They agree on its sign, and span 0.13 eV (6% of ωB97M-V's).", "of_which_eV": {"zero-point": -0.23, "spin–orbit": 0.0}, "dissociation_energy_of_ZrH2F2⁻_into_these_in_ωB97M-V_eV": 3.14}, {"dissociative attachment": "e⁻ + ZrH2F2 → ZrHF2 + H⁻", "eV": {"ωB97M-V": 2.39, "PBE0-D3(BJ)": 2.43, "r²SCAN-D4": 2.38, "B2GP-PLYP-D3(BJ)": 2.55, "CCSD(T)": 2.43}, "agreement": "They agree on its sign, and span 0.17 eV (7% of ωB97M-V's).", "of_which_eV": {"zero-point": -0.21, "spin–orbit": 0.0}, "dissociation_energy_of_ZrH2F2⁻_into_these_in_ωB97M-V_eV": 3.19}, {"ion pair": "e⁻ + ZrH2F2 → ZrHF2⁺ + H⁻ + e⁻", "eV": {"ωB97M-V": 10.08, "PBE0-D3(BJ)": 10.14, "r²SCAN-D4": 10.06, "B2GP-PLYP-D3(BJ)": 10.29, "CCSD(T)": 10.15}, "agreement": "They agree on its sign, and span 0.23 eV (2% of ωB97M-V's).", "of_which_eV": {"zero-point": -0.15, "spin–orbit": 0.0}}]}, {"parts": [{"species": "ZrH2F", "name": "fluorodihydridozirconium", "spins": {"ZrH2F": "doublet", "ZrH2F⁺": "singlet", "ZrH2F⁻": "triplet"}, "in_ωB97M-V_eV": {"adiabatic ionisation energy": 7.51, "adiabatic electron affinity": 0.75}}, {"species": "F", "name": "fluorine atom", "spins": {"F": "doublet", "F⁺": "triplet", "F⁻": "singlet"}, "in_ωB97M-V_eV": {"adiabatic ionisation energy": 17.43, "adiabatic electron affinity": 3.34}}], "thresholds": [{"bond dissociation energy at 0 K": "ZrH2F2 → ZrH2F + F", "eV": {"ωB97M-V": 6.9, "PBE0-D3(BJ)": 6.77, "r²SCAN-D4": 6.9, "B2GP-PLYP-D3(BJ)": 6.91, "CCSD(T)": 6.97}, "agreement": "They agree on its sign, and span 0.20 eV (3% of ωB97M-V's).", "of_which_eV": {"zero-point": -0.11, "spin–orbit": 0.0}}, {"dissociative ionisation": "e⁻ + ZrH2F2 → ZrH2F⁺ + F + 2 e⁻", "eV": {"ωB97M-V": 14.41, "PBE0-D3(BJ)": 14.31, "r²SCAN-D4": 14.45, "B2GP-PLYP-D3(BJ)": 14.46, "CCSD(T)": 14.49}, "agreement": "They agree on its sign, and span 0.18 eV (1% of ωB97M-V's).", "of_which_eV": {"zero-point": -0.06, "spin–orbit": 0.0}, "dissociation_energy_of_ZrH2F2⁺_into_these_in_ωB97M-V_eV": 5.79}, {"dissociative ionisation": "e⁻ + ZrH2F2 → ZrH2F + F⁺ + 2 e⁻", "eV": {"ωB97M-V": 24.33, "PBE0-D3(BJ)": 24.2, "r²SCAN-D4": 24.43, "B2GP-PLYP-D3(BJ)": 24.28, "CCSD(T)": 24.29}, "agreement": "They agree on its sign, and span 0.23 eV (1% of ωB97M-V's).", "of_which_eV": {"zero-point": -0.11, "spin–orbit": 0.0}, "dissociation_energy_of_ZrH2F2⁺_into_these_in_ωB97M-V_eV": 15.71}, {"dissociative attachment": "e⁻ + ZrH2F2 → ZrH2F⁻ + F", "eV": {"ωB97M-V": 6.16, "PBE0-D3(BJ)": 5.95, "r²SCAN-D4": 6.07, "B2GP-PLYP-D3(BJ)": 6.24, "CCSD(T)": 6.23}, "agreement": "They agree on its sign, and span 0.29 eV (5% of ωB97M-V's).", "of_which_eV": {"zero-point": -0.18, "spin–orbit": 0.0}, "dissociation_energy_of_ZrH2F2⁻_into_these_in_ωB97M-V_eV": 6.96}, {"dissociative attachment": "e⁻ + ZrH2F2 → ZrH2F + F⁻", "eV": {"ωB97M-V": 3.57, "PBE0-D3(BJ)": 3.55, "r²SCAN-D4": 3.62, "B2GP-PLYP-D3(BJ)": 3.56, "CCSD(T)": 3.62}, "agreement": "They agree on its sign, and span 0.07 eV (2% of ωB97M-V's).", "of_which_eV": {"zero-point": -0.11, "spin–orbit": 0.0}, "dissociation_energy_of_ZrH2F2⁻_into_these_in_ωB97M-V_eV": 4.37}, {"ion pair": "e⁻ + ZrH2F2 → ZrH2F⁺ + F⁻ + e⁻", "eV": {"ωB97M-V": 11.08, "PBE0-D3(BJ)": 11.09, "r²SCAN-D4": 11.16, "B2GP-PLYP-D3(BJ)": 11.1, "CCSD(T)": 11.15}, "agreement": "They agree on its sign, and span 0.08 eV (1% of ωB97M-V's).", "of_which_eV": {"zero-point": -0.06, "spin–orbit": 0.0}}]}], "notes": ["In ωB97M-V the lowest dissociative ionisation here is e⁻ + ZrH2F2 → ZrHF2⁺ + H + 2 e⁻, at 10.84 eV. It's the lowest in the other methods too.", "In ωB97M-V the lowest dissociative attachment here is e⁻ + ZrH2F2 → ZrHF2⁻ + H, at 2.33 eV. It's the lowest in the other methods too."]}, "structures": [{"species": "ZrH2F2", "spin": "singlet", "starts_relaxed": {"by the learned potential": 16, "by DFT": 5}, "in_ωB97X-D3(BJ)": {"parts": [{"part": "Zr", "count": 1, "Hirshfeld_charge_e": 0.86}, {"part": "H", "count": 2, "distances_Å": {"Zr–H": 1.849}, "Hirshfeld_charge_e": -0.18}, {"part": "F", "count": 2, "distances_Å": {"Zr–F": 1.89}, "Hirshfeld_charge_e": -0.26}], "angles_degrees": {"F–Zr–F": [113], "F–Zr–H": [108, 109], "H–Zr–H": [110]}, "zero_point_energy_eV": 0.432, "harmonic_wavenumbers_cm⁻¹": "164 322 506 510 582 692 713 1722 1760", "atoms_Å": "Zr 0.000 0.000 0.000; H 0.379 -1.724 -0.551; H -1.821 0.185 0.257; F 0.540 1.198 -1.358; F 0.870 0.309 1.649"}}, {"species": "ZrH2F2⁺", "spin": "doublet", "⟨S²⟩_in_ωB97M-V": 0.75, "starts_relaxed": {"by the learned potential": 22, "by DFT": 9}, "in_ωB97X-D3(BJ)": {"parts": [{"part": "Zr", "count": 1, "Hirshfeld_charge_e": 1.23, "Hirshfeld_spin": 0.89}, {"part": "H", "count": 1, "distances_Å": {"Zr–H": 2.178}, "Hirshfeld_charge_e": 0.09, "Hirshfeld_spin": 0.04}, {"part": "H", "count": 1, "distances_Å": {"Zr–H": 2.157}, "Hirshfeld_charge_e": 0.1, "Hirshfeld_spin": 0.04}, {"part": "F", "count": 2, "distances_Å": {"Zr–F": 1.864}, "Hirshfeld_charge_e": -0.21, "Hirshfeld_spin": 0.01}], "angles_degrees": {"F–Zr–F": [128], "F–Zr–H": [103, 110], "H–Zr–H": [21]}, "zero_point_energy_eV": 0.501, "harmonic_wavenumbers_cm⁻¹": "83 138 207 563 693 725 730 1113 3833", "atoms_Å": "Zr 0.000 0.000 0.000; H -1.732 -0.010 1.320; H -1.141 -0.040 1.830; F 0.785 -1.690 -0.039; F 0.843 1.661 0.064"}}, {"species": "ZrH2F2⁻", "spin": "doublet", "⟨S²⟩_in_ωB97M-V": 0.75, "starts_relaxed": {"by the learned potential": 22, "by DFT": 9}, "in_ωB97X-D3(BJ)": {"parts": [{"part": "Zr", "count": 1, "Hirshfeld_charge_e": 0.25, "Hirshfeld_spin": 0.91}, {"part": "H", "count": 2, "distances_Å": {"Zr–H": 1.928}, "Hirshfeld_charge_e": -0.27, "Hirshfeld_spin": 0.03}, {"part": "F", "count": 2, "distances_Å": {"Zr–F": 1.981}, "Hirshfeld_charge_e": -0.36, "Hirshfeld_spin": 0.02}], "angles_degrees": {"F–Zr–F": [131], "F–Zr–H": [102], "H–Zr–H": [119]}, "zero_point_energy_eV": 0.352, "harmonic_wavenumbers_cm⁻¹": "115 242 353 471 481 551 570 1432 1470", "atoms_Å": "Zr 0.000 0.000 0.000; H 0.502 -1.765 -0.589; H -1.856 0.385 0.353; F 0.349 1.092 -1.616; F 0.791 0.071 1.815"}}], "notes_on_the_results": {"doubts": ["The methods disagree on the spin of ZrH2F⁻: the singlet is lower in B2GP-PLYP-D3(BJ), by up to 0.04 eV. The relaxed ZrH2F⁻ is taken as the triplet in every method."]}, "run_times": ["search over shapes, conformers and spins, with the learned potential OrbMol-v2, 3 runs (4 to 5 atoms): 12 to 16 s each on 4 vCPUs (AMD EPYC).", "ωB97X-D3(BJ) relaxations of a neutral species, with its vibrations, and its single points in four functionals and with spin–orbit coupling, and its ions at that structure, its Hartree–Fock orbitals and its dipole in small fields, in PySCF, 5 runs (1 to 5 atoms): 6 to 468 s each on 4 vCPUs (AMD EPYC, Intel Xeon).", "CCSD(T) in a quadruple-zeta basis, in PySCF, 15 runs (4 to 5 atoms): 22 to 254 s each on 8 vCPUs (AMD EPYC, Intel Xeon).", "search over the ions' shapes, conformers and spins, with the learned potential OrbMol-v2, 3 runs (4 to 5 atoms): 14 to 32 s each on 4 vCPUs (AMD EPYC, Intel Xeon).", "ωB97X-D3(BJ) relaxations of a cation, with its vibrations, and its single points in four functionals and with spin–orbit coupling, in PySCF, 5 runs (1 to 5 atoms): 4 to 316 s each on 4 vCPUs (AMD EPYC, Intel Xeon).", "ωB97X-D3(BJ) relaxations of an anion, with its vibrations, and its single points in four functionals and with spin–orbit coupling, in PySCF, 5 runs (1 to 5 atoms): 4 to 378 s each on 4 vCPUs (AMD EPYC).", "CCSD(T) in a quadruple-zeta basis, in PySCF, 6 runs (1 atoms): 4 to 8 s each on 4 vCPUs (AMD EPYC)."]}